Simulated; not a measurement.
{"formula": "Na8CeSi6O18", "space_group": "R-3m", "property": "phonon spectrum", "method": {"name": "harmonic phonons by finite displacements in r²SCAN", "program": "Our DFT code for the forces and phonopy 4.13 for the interpolation, with our own scripts for the force constants and sums", "known_error": "In our tests of r²SCAN, 11 of 136 crystals with a measured structure had an imaginary mode, and in 7 crystals whose lowest mode was at 20i to 73i cm⁻¹, VASP's lay within 9 cm⁻¹ of it."}, "notes": ["The force constants are from frozen waves at 4 distinct wavevectors, on a superlattice that is at least 15 Å across.", "The LO–TO splitting is from Born charges and ε∞ found by perturbation theory in our DFT code with r²SCAN.", "The optical frequencies at Γ are without the shift of the longitudinal modes.", "The zone's boundary is listed only where a wave doubles the cell.", "The dispersion's lines are in the reciprocal axes of the conventional cell, and run from Γ up to the wave that doubles the primitive cell. A point with * is interpolated, which is least sure for the lowest branches, and can make a real mode imaginary. At ζ = 0 the longitudinal modes have their shift for that direction. Only the lowest and the highest modes are listed, and … stands for the rest.", "A negative frequency is an imaginary one.", "Wavevectors q are in the reciprocal axes of the conventional cell.", "The remaining notes are on the crystal's structure and ground state.", "The gap in r²SCAN is typically 20 to 30% too narrow, by our tests."], "caution": "Some of these results are doubtful; see the notes after them.", "values": {"has_imaginary_modes": true, "most_imaginary_frequency_cm-1": -117, "most_imaginary_at": "q = (0, 0, 3/2)", "highest_frequency_cm-1": 1182, "optical_frequencies_at_gamma_cm-1": [-54, -35, -35, -13, 42, 57, 57, 90, 90, 92, 97, 97, 114, 115, 121, 121, 123, 123, 135, 135, 139, 139, 142, 142, 150, 150, 159, 159, 161, 169, 194, 210, 214, 214, 216, 224, 224, 226, 226, 236, 236, 250, 255, 255, 264, 264, 265, 280, 285, 311, 312, 312, 343, 343, 376, 376, 386, 386, 386, 414, 417, 421, 427, 427, 430, 430, 498, 498, 516, 516, 520, 535, 574, 602, 602, 680, 680, 721, 868, 868, 884, 899, 899, 1000, 1006, 1023, 1042, 1042, 1050, 1050, 1054, 1054, 1067, 1088, 1088, 1113], "highest_longitudinal_frequency_at_gamma_cm-1": 1182, "frequencies_at_zone_boundary_cm-1": {"q = (0, 0, 3/2)": [-117, -65, -55, -55, 26, 26, 56, 61, 61, 84, 84, 88, 103, 103, 115, 122, 122, 123, 123, 127, 128, 135, 144, 147, 147, 147, 147, 152, 152, 153, 153, 161, 166, 166, 180, 189, 217, 217, 224, 230, 230, 231, 242, 246, 246, 262, 262, 262, 267, 267, 292, 292, 296, 297, 318, 339, 339, 375, 375, 385, 385, 390, 396, 445, 450, 450, 451, 476, 476, 499, 499, 512, 512, 527, 550, 567, 593, 593, 674, 674, 707, 871, 871, 898, 898, 950, 955, 1000, 1024, 1024, 1042, 1042, 1058, 1058, 1090, 1093, 1109, 1109, 1130], "q = (0, 1/2, 1)": [-101, -53, -30, 34, 43, 50, 68, 75, 81, 91, 98, 99, 103, 105, 106, 110, 114, 115, 127, 128, 134, 135, 135, 137, 144, 145, 148, 150, 155, 158, 162, 164, 164, 170, 173, 179, 215, 215, 216, 218, 228, 230, 235, 241, 243, 248, 257, 260, 268, 277, 293, 301, 312, 319, 327, 337, 351, 360, 378, 378, 381, 386, 400, 421, 426, 449, 453, 454, 474, 498, 519, 521, 524, 530, 530, 565, 592, 600, 667, 682, 716, 861, 868, 900, 915, 937, 973, 1000, 1026, 1028, 1042, 1049, 1054, 1060, 1069, 1086, 1093, 1124, 1134], "q = (1/2, 0, 1/2)": [-81, -45, -13, 42, 52, 57, 71, 78, 78, 84, 86, 89, 97, 103, 106, 111, 115, 117, 125, 125, 130, 137, 137, 140, 147, 148, 149, 150, 153, 160, 162, 164, 169, 174, 177, 183, 208, 214, 216, 217, 224, 225, 231, 242, 248, 252, 253, 259, 265, 285, 304, 304, 310, 313, 316, 351, 354, 360, 370, 377, 383, 386, 407, 417, 424, 426, 434, 464, 479, 504, 508, 511, 524, 528, 529, 570, 591, 606, 676, 680, 719, 862, 872, 890, 896, 964, 986, 1000, 1025, 1034, 1043, 1049, 1057, 1063, 1065, 1074, 1090, 1097, 1153]}, "dispersion_cm-1": {"(ζ, 0, 0)": {"ζ = 0": [-54, -35, -13, -8, 0, 0, 0, 42, 57, 60, 90, 90, 92, 97, 107, 114, 115, 121, "…", 1054, 1067, 1088, 1088, 1113, 1118], "ζ = 3/4*": [-102, -48, -45, -34, 44, 58, 65, 70, 71, 83, 92, 95, 95, 103, 105, "…", 1064, 1090, 1104, 1107, 1143], "ζ = 1*": [-107, -58, -50, -50, 47, 48, 48, 64, 64, 86, 86, 90, 102, 102, 104, 104, 114, 117, 117, 122, 130, 130, 135, "…", 1059, 1059, 1064, 1095, 1102, 1102, 1148], "ζ = 3/2": [-101, -53, -30, 34, 43, 50, 68, 75, 81, 91, 98, 99, 103, 105, 106, "…", 1069, 1086, 1093, 1124, 1134]}, "(ζ, ζ, 0)": {"ζ = 0": [-54, -35, -13, -8, 0, 0, 0, 42, 57, 60, 90, 90, 92, 97, 107, 114, 115, 121, "…", 1054, 1067, 1088, 1088, 1113, 1118], "ζ = 1/3*": [-92, -40, -33, 51, 58, 62, 67, 71, 75, 87, 92, 95, 104, 105, 106, "…", 1066, 1088, 1092, 1122, 1129], "ζ = 1/2": [-101, -53, -30, 34, 43, 50, 68, 75, 81, 91, 98, 99, 103, 105, 106, "…", 1069, 1086, 1093, 1124, 1134]}, "(0, 0, ζ)": {"ζ = 0": [-54, -35, -35, -13, 0, 0, 0, 42, 57, 57, 90, 90, 92, 97, 97, 114, 117, 121, 121, 123, 123, 135, 135, 139, "…", 1050, 1050, 1054, 1054, 1067, 1088, 1088, 1182], "ζ = 3/4*": [-93, -49, -43, -43, 38, 51, 51, 68, 68, 82, 82, 91, 97, 97, 100, 100, 111, 113, 116, 116, 127, 129, 129, "…", 1050, 1059, 1059, 1086, 1096, 1096, 1162], "ζ = 3/2": [-117, -65, -55, -55, 26, 26, 56, 61, 61, 84, 84, 88, 103, 103, 115, 122, 122, 123, 123, 127, 128, 135, "…", 1058, 1058, 1090, 1093, 1109, 1109, 1130]}}, "density_of_states": {"bin_width_cm-1": 100, "percent_of_modes": [9, 23, 16, 11, 7, 8, 3, 1, 3, 4, 9, 2], "percent_imaginary": 3.3}, "mean_frequency_cm-1": null, "zero_point_energy_meV_per_atom": null, "vibrational_entropy_J_per_K_mol_atoms": null, "isochoric_heat_capacity_J_per_K_mol_atoms": null}, "structure": {"cell": {"a": 10.471, "c": 13.319}, "sites": [["Na", "6c", 0, 0, 0.2512], ["Na", "9d", 0.5, 0, 0.5], ["Na", "9e", 0.5, 0, 0], ["Ce", "3a", 0, 0, 0], ["Si", "18h", 0.1497, 0.8503, 0.5666], ["O", "18g", 0.2511, 0, 0.5], ["O", "18h", 0.0943, 0.9057, 0.1075], ["O", "18h", 0.1141, 0.8859, 0.675]], "relaxed_in": "r²SCAN", "starting_structure": "a measured one from the Crystallography Open Database"}, "ground_state": {"method": "r²SCAN", "program": "our DFT code", "energy_above_hull_meV_per_atom": 12, "magnetic_order": "none"}, "notes_on_the_results": {"notes": ["There are imaginary modes at 4 of the 4 wavevectors that were calculated. The lowest calculated mode is 117i cm⁻¹ at q = (0, 0, 3/2). It has 98% of its kinetic energy on O. O moves furthest. So the crystal would distort at 0 K, unless zero-point motion prevents it. Heat can make such a structure stable, which harmonic phonons can't show.", "The sums over the modes don't count as values, since they need every mode to be real. With every imaginary mode, which is 3.3% of all, taken as a real one of the same size, the sums over the zone give a mean frequency of 403 cm⁻¹, a zero-point energy of 74.9 meV per atom, and at 298 K an entropy of 22.1 and a heat capacity of 18.1 J/(K·mol of atoms). The lowest gap in the spectrum runs from 480 to 496 cm⁻¹."]}, "run_times": {"this_property": ["Our DFT code, r²SCAN single point (33 atoms, 4×4×4 k-mesh): 27 s on 4 vCPUs (AMD EPYC).", "Our DFT code, r²SCAN single point, 95 runs: from 16 s (33 atoms, 4×4×4 k-mesh) to 53 s (66 atoms, 32 k-points) on 16 vCPUs, summing to 51 min.", "Our DFT code, r²SCAN DFPT permittivity and Born charges with their ground state (33 atoms, 50 k-points, 72-point k-mesh for the field's response in a reduced basis): 4.4 min on 16 vCPUs (AMD EPYC).", "phonopy, phonon spectrum and thermal properties from given force constants (33 atoms): 7 s on 4 vCPUs (AMD EPYC).", "phonopy, phonon density of states from given force constants (33 atoms): 3 s on 4 vCPUs (AMD EPYC).", "phonopy, phonon dispersion from given force constants (33 atoms): 2 s on 4 vCPUs (AMD EPYC).", "Together these used 15 vCPU-hours."]}}